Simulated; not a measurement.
{"formula": "C14H28CoN2O16P4", "space_group": "P-1", "property": "Bader charges", "method": {"name": "r²SCAN+rVV10, with Bader's analysis of the density", "program": "our DFT code", "known_error": "In our tests on over 100 crystals, our DFT code's and VASP's mean charges of an element differed by 0.01 e in the median, and by about 0.3 e at most, in perchlorates, where our DFT code's match a calculation with all the electrons."}, "notes": ["Sites are numbered by element in the order of the structure's list, and are given only where an element's atoms differ by 0.05 e or more.", "A Bader charge is not an oxidation state: in a salt it's usually smaller, and in an alloy it also counts how the atoms share the space.", "Our own script averages the atoms' charges, and gives any maximum of the density on a bond between two like atoms of a non-metal or metalloid to those atoms.", "The remaining notes are on the crystal's structure and ground state.", "Without a U, the gap in r²SCAN+rVV10 of a compound with moments on an open d shell can be several times too narrow.", "r²SCAN+rVV10 can choose the wrong magnetic order, or give one to a crystal that really has none."], "caution": "The crystal's structure or ground state is in some doubt; see the notes after the results.", "values": {"mean_charges_e": {"N": -1.19, "H": 0.33, "Co": 1.49, "C": 0.01, "P": 3.86, "O": -1.49}, "charges_of_unlike_sites_e": {"H1": 0.05, "H2": 0.68, "H3": 0.04, "H4": 0.49, "H5": 0.04, "H6": 0.54, "H7": 0.03, "H8": 0.07, "H9": 0.64, "H10": 0.52, "H11": 0.62, "H12": 0.67, "H13": 0.09, "H14": 0.08, "C1": 0.02, "C2": -0.04, "C3": -0.03, "C4": 0.23, "C5": -0.04, "C6": -0.02, "C7": -0.02, "O1": -1.53, "O2": -1.53, "O3": -1.53, "O4": -1.49, "O5": -1.23, "O6": -1.61, "O7": -1.48, "O8": -1.53}, "mean_basin_volumes_Å3": {"N": 12.6, "H": 4.2, "Co": 9.2, "C": 10.8, "P": 2.9, "O": 16.8}}, "structure": {"cell": {"a": 7.397, "b": 7.347, "c": 11.54, "alpha": 96.83, "beta": 94.59, "gamma": 104.99}, "sites": [["N", "2i", 0.1916, 0.204, 0.7342], ["H", "2i", 0.0656, 0.7231, 0.6275], ["H", "2i", 0.0817, 0.5301, 0.1411], ["H", "2i", 0.1409, 0.6505, 0.3478], ["H", "2i", 0.0867, 0.0882, 0.7471], ["H", "2i", 0.1814, 0.8999, 0.3611], ["H", "2i", 0.1677, 0.3227, 0.7837], ["H", "2i", 0.2561, 0.796, 0.4796], ["H", "2i", 0.2374, 0.308, 0.289], ["H", "2i", 0.2463, 0.3557, 0.0453], ["H", "2i", 0.3172, 0.184, 0.7701], ["H", "2i", 0.3664, 0.2132, 0.0178], ["H", "2i", 0.444, 0.9039, 0.7793], ["H", "2i", 0.4938, 0.243, 0.6235], ["H", "2i", 0.5202, 0.2966, 0.4153], ["Co", "1a", 0, 0, 0], ["C", "2i", 0.0402, 0.2407, 0.5431], ["C", "2i", 0.0581, 0.2689, 0.4267], ["C", "2i", 0.1441, 0.7778, 0.4085], ["C", "2i", 0.201, 0.2307, 0.611], ["C", "2i", 0.2286, 0.2874, 0.3801], ["C", "2i", 0.3726, 0.2501, 0.5667], ["C", "2i", 0.3866, 0.2791, 0.4506], ["P", "2i", 0.2239, 0.7318, 0.861], ["P", "2i", 0.2948, 0.7868, 0.1154], ["O", "2i", 0.1055, 0.8694, 0.8626], ["O", "2i", 0.1181, 0.5242, 0.8428], ["O", "2i", 0.1375, 0.8801, 0.1195], ["O", "2i", 0.2238, 0.5712, 0.1311], ["O", "2i", 0.2429, 0.2328, 0.0011], ["O", "2i", 0.3614, 0.7791, 0.9845], ["O", "2i", 0.3711, 0.764, 0.7709], ["O", "2i", 0.4726, 0.8795, 0.1959]], "relaxed_in": "r²SCAN+rVV10", "starting_structure": "a measured one from the Crystallography Open Database"}, "ground_state": {"method": "r²SCAN+rVV10", "program": "our DFT code", "energy_above_hull_meV_per_atom": 74, "magnetic_order": "ferromagnetic", "kind_of_order_is_decided_in_this_method": false}, "notes_on_the_results": {"notes": ["The basins leave out 2% of the cell, where the density is under 0.001 electrons per bohr³.", "The remaining notes are on the crystal's structure and ground state.", "The magnetic order is undecided, since the lowest states are too close to rank with confidence. The spins lie 7.3 Å or more apart and hardly couple, so they would be paramagnetic at all but the lowest temperatures."]}, "run_times": {"this_property": ["Our DFT code, r²SCAN+rVV10 single point with Bader charges (65 atoms, 80 k-points, spin-polarised): 6.0 min on 16 vCPUs (Intel Xeon)."]}}